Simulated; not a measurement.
{"formula": "Cs4Th3PuS8", "space_group": "R-3m", "property": "relaxed structure and formation energy", "method": {"name": "r²SCAN+rVV10", "program": "dft", "known_error": "On compounds of Pa to Cm in our tests, with or without rVV10, it missed over 50 measured formation enthalpies by 0.07 to 0.08 eV per atom and 147 volumes by 2.2% on average."}, "notes": ["A learned potential took the relaxation's first steps, and DFT finished it. No distortion of lower symmetry was looked for, except any that an order of spins or orbitals brings, so the crystal may be unstable against one.", "The values with spin–orbit coupling rest on a further run, with no atom moved and the spins started along c. All the others leave it out. With Pa to Cm we haven't tested the coupling's effect on the formation energy against measurement, and it can differ much between functionals and between programs.", "The hull is built from a list of measured and predicted phases of these elements, in the same method. Most of those were relaxed by a learned potential and then loosely by DFT, which in a few left the potential's cell as it was.", "In our tests the cohesive energies of Th to Cm missed by up to 1 eV per atom.", "The density takes Pu's mass number as 244.", "The states at the Fermi level are averaged over about 0.1 eV.", "A label such as Cs1 counts that element's sites, in the structure's order.", "The formation energy is relative to bcc Cs, fcc Th, distorted δ-Pu (not its usual form, antiferromagnetic in r²SCAN+rVV10, unlike the real metal) and orthorhombic S₈.", "Our list of phases has no other structure of this formula, so none was compared.", "A partly filled 5f shell has several states in r²SCAN, and a calculation can end in one that is up to 0.1 eV per atom above the lowest, with another gap and another ranking of the magnetic orders. In our tests, r²SCAN's volumes for metals with moments on plutonium ran from 6% too small to 10% too large.", "The moments on plutonium are the spins alone, without the orbital moment, which opposes the spin and is usually as large or larger. The real moments on plutonium, and their order, may be quite different, and in many such metals they vanish. With five 5f electrons plutonium's real moment is about 1 μB at most, and with six it is zero, so a larger spin here doesn't mean a larger real moment.", "Thorium and plutonium have no stable isotopes, so this crystal is radioactive.", "DFT can miss strong correlation in the 5f bands of plutonium, so the real states at the Fermi level may be quite different.", "r²SCAN+rVV10 can give a metal moments that are too large, or that the real one lacks, and can choose the wrong order."], "values": {"formation_energy_eV_per_atom": -1.954, "energy_above_hull_meV_per_atom": 38, "cohesive_energy_eV_per_atom": 5.11, "band_gap_eV": 0.0, "states_at_fermi_level_per_eV_per_atom": 0.44, "unenhanced_sommerfeld_coefficient_mJ_per_K2_per_mol_of_atoms": 1.04, "density_g_per_cm3": 5.94, "volume_Å3_per_atom": 30.21, "magnetic_order": "antiferromagnetic", "kind_of_order_is_decided_in_this_method": true, "net_moment_μB_per_formula_unit": 0.0, "formation_energy_with_spin_orbit_eV_per_atom": -1.942, "band_gap_with_spin_orbit_eV": 0.0, "states_at_fermi_level_with_spin_orbit_per_eV_per_atom": 0.47, "dimensions_of_bonding": 3, "is_polar": false, "nearest_neighbours_Å": {"Th–S": 2.83, "Pu–S": 2.87, "Cs–S": 3.45}, "neighbours": {"Cs1": "6 S at 3.45 Å", "Cs2": "6 S (2 at 3.46 and 4 at 3.48 Å)", "Th": "6 S (4 at 2.83 and 2 at 2.86 Å) [ThS₆ octahedron, angles 86 to 94°]", "Pu": "6 S at 2.87 Å [PuS₆ octahedron, angles 86 to 94°]", "S1": "3 Th at 2.86 Å and 3 Cs at 3.46 Å", "S2": "2 Th at 2.83 Å, 1 Pu at 2.87 Å and 3 Cs (1 at 3.45 and 2 at 3.48 Å)"}, "lowest_mixture_of_other_formulas": [{"formula": "Cs2ThS3", "space_group": "C2/m", "share_of_atoms": 0.625, "formation_energy_eV_per_atom": -1.94, "structure_is_by_analogy": true}, {"formula": "CsTh2S3", "space_group": "P-3m1", "share_of_atoms": 0.25, "formation_energy_eV_per_atom": -2.031, "structure_is_from": "our own calculations"}, {"formula": "PuS", "space_group": "R-3m", "share_of_atoms": 0.125, "formation_energy_eV_per_atom": -2.178, "structure_is_from": "the Materials Project"}], "energy_above_that_mixture_meV_per_atom": 38}, "structure": {"cell": {"a": 8.319, "c": 24.197}, "sites": [["Cs", "3a", 0, 0, 0], ["Cs", "9e", 0.5, 0, 0], ["Th", "9d", 0.5, 0, 0.5], ["Pu", "3b", 0, 0, 0.5], ["S", "6c", 0, 0, 0.2305], ["S", "18h", 0.1644, 0.8356, 0.1036]], "relaxed_in": "r²SCAN+rVV10", "before_relaxation": {"source": "a calculated one from the Alexandria database", "space_group": "R-3m", "cell": {"a": 8.385, "c": 24.372}, "sites": [["Cs", "3a", 0, 0, 0], ["Cs", "9e", 0.5, 0, 0], ["Th", "9d", 0.5, 0, 0.5], ["Pu", "3b", 0, 0, 0.5], ["S", "6c", 0, 0, 0.2296], ["S", "18h", 0.1648, 0.8352, 0.1046]]}}, "notes_on_the_results": {"notes": ["Through its 6 S, Th shares edges with 4 Th and 2 Pu. Through its 6 S, Pu shares edges with 6 Th. That count leaves out Cs."]}, "run_times": {"relaxation_and_ground_state": ["The learned potential PET-OMat, first guess at the structure, which DFT may not use (16 atoms): 11 s on 4 vCPUs (Intel Xeon).", "r²SCAN+rVV10 single point (16 atoms, 25 k-points, spin-polarised): 2.1 min on 4 vCPUs (Intel Xeon).", "r²SCAN+rVV10 single point, 10 runs (spin-polarised): from 21 s (16 atoms, 100 k-points, light settings) to 7.5 min (32 atoms, 224 k-points) on 16 vCPUs, summing to 15 min.", "r²SCAN+rVV10 relaxation (16 atoms, 108 k-points, spin-polarised, 5 steps): 2.7 min on 16 vCPUs (Intel Xeon).", "r²SCAN+rVV10 single point with band energies (32 atoms, 224 k-points, bands at 102 k-points, spin-polarised): 14 min on 16 vCPUs (Intel Xeon).", "r²SCAN+rVV10 single point with density of states (32 atoms, 18 k-points, 144-point k-mesh for the density of states, spin-polarised): 2.3 min on 16 vCPUs (Intel Xeon).", "r²SCAN+rVV10+SOC single point with density of states (32 atoms, 18 k-points, 144-point k-mesh for the density of states): 25 min on 16 vCPUs (AMD EPYC).", "Together these used 16 vCPU-hours."]}}